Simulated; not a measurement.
{"material": "amorphous Be₀.₈Ta₀.₂O₁.₁₁N₀.₁₂ on Ge", "family": "amorphous insulators on silicon, germanium and other cubic channels", "design": {"channel": "Ge", "host": "Be", "guest": "Ta", "share": 0.2, "nitrogen": 0.1}, "what": "band alignment of amorphous Be₀.₈Ta₀.₂O₁.₁₁N₀.₁₂ and Ge(001), as the mean of 10 stacks", "method": "A stack is periodic, with two abrupt interfaces on Ge(001), and has no native oxide, interlayer, hydrogen or fixed charge. The insulator has just enough extra anions to take the electrons of the faces' cut bonds. The insulator was melted and quenched between the faces by the learned potential PET-MAD, with every mass set to 25 u, under restraints that keep the channel whole, its back bonds free of anions, the anions apart and the film unpolarised. Then r²SCAN relaxed it for up to about eight steps at one k-point, with the channel's inner planes held, and lined up the two sides by the potentials at their atoms. The insulator's edges are medians over 6 cells of the glass alone, which PET-MAD quenched and r²SCAN relaxed. They are from PBE0 with 1/ε∞ of exact exchange, in one snapshot of PET-MAD's zero-point and 300 K vibrations. The channel's edges are HSE06's at r²SCAN's lattice, with the valence edge raised as spin–orbit coupling raises r²SCAN's. The code is our DFT code, but for the channel's lattice and spin–orbit shift and the glass's ε∞, which are VASP's. The optical permittivity is from r²SCAN in VASP.", "check_against_measurements": {"summary": "This method failed its check, against internal photoemission from one group on 12 channels and photoemission from seven groups on silicon. Between channels, a change in the insulator's conduction edge over the channel's valence edge was 0.68 eV off (root mean square), where 0.5 was allowed and predicting no change gives 0.70. A change of insulator was 0.69 eV off for electrons, against 0.64, and 0.87 for holes, against 0.92. Without silica, both were about twice as far off as predicting no change. Against internal photoemission, the conduction edges of insulators other than silica lay 0.5 eV too low on silicon, on average, and 0.5 eV too high on germanium. Barriers for holes were 0.7 eV too high on average, and Al₂O₃'s and HfO₂'s on silicon 0.9 to 2.3 eV too high. Nine of the alloy channels weren't compared, SiGe among them. The channel's gap, which the barrier for electrons subtracts, is unchecked, as are the density, the permittivity and the bonds.", "properties": {}}, "caveats": ["The potential feels no long-range field, and it sets where the ions near the interface end up, and so the interface's dipole. Melting eight pairs again in r²SCAN moved their mean barriers by up to 0.7 eV, and the standard errors leave that out.", "A stack has a gap if r²SCAN gives it over 0.3 eV at its one k-point. The others are averaged in, and the mean is unsound if they are the majority.", "By our own rule, a cell is partly crystallised if its cations' strongest Bragg peak is over half a perfect crystal's. Glassy ones have 0.15 to 0.4 of it, and some lie between.", "The hybrid's gaps of these glasses can miss those of real films by about 2 eV either way. Silica's is 9.9 eV against a measured 8.9 (Afanas'ev and Stesmans, 2000)."], "percent_of_stacks_with_a_gap": 90.0, "channel_gap_ev": 0.618, "values": {"electron_barrier_ev": 2.541, "hole_barrier_ev": 2.804, "insulator_gap_ev": 5.963, "density_g_cm3": 4.54, "optical_permittivity": 3.35}, "standard_errors_of_sampling": {"electron_barrier_ev": 0.117, "hole_barrier_ev": 0.179, "insulator_gap_ev": 0.162, "density_g_cm3": 0.063, "optical_permittivity": 0.053}, "standard_deviation_between_stacks_ev": 0.32, "with_the_glass_edges_from": {"r2scan": {"electron_barrier_ev": 1.711, "hole_barrier_ev": 1.631}, "hse06": {"electron_barrier_ev": 2.012, "hole_barrier_ev": 2.366}, "dielectric_dependent_pbe0_at_rest": {"electron_barrier_ev": 2.586, "hole_barrier_ev": 3.041}}, "partly_crystallised_but_counted_with_the_rest": {"stacks": "0 of 10", "cells_of_the_glass": "0 of 6"}, "definitions": "The barrier for holes is the channel's valence edge less the insulator's, and that for electrons is the insulator's conduction edge less the channel's. By our own rule, the glass's valence edge passes over one filled level for every 20 anions, which in oxides usually puts it 0.2 to 0.7 eV under the highest, and with nitrogen can put it further. Its conduction edge passes over up to as many empty levels that are spread over fewer than ten atoms.", "run_times": ["r²SCAN and HSE06 on the channel's crystal in our DFT code (8 atoms): 44 s on 16 vCPUs (Intel Xeon).", "melt, quench and vibrations of the glass with PET-MAD, 6 runs (134 atoms): 3,016 to 3,770 s each on 4 vCPUs (AMD EPYC).", "r²SCAN relaxation of the glass in our DFT code, 6 runs (134 atoms): 160 to 392 s each on 16 vCPUs (AMD EPYC, Intel Xeon).", "levels of the glass in our DFT code, once with HSE06 and twice with dielectric-dependent PBE0, 6 runs (134 atoms): 211 to 524 s each on 16 vCPUs (AMD EPYC, Intel Xeon).", "melt and quench of the insulator on the channel with PET-MAD, 10 runs (271 atoms): 754 to 2,541 s each on 16 vCPUs (AMD EPYC, Intel Xeon).", "r²SCAN relaxation of the stack in our DFT code, 10 runs (271 atoms): 244 to 403 s each on 16 vCPUs (AMD EPYC, Intel Xeon)."]}